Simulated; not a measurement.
{"fragment": "SiCl2", "formula": "SiCl2", "face": "Mo₃Si(110)", "about": "Part of a network of reactions for the thermal atomic layer deposition of Mo3Si on itself. The slab was cut from the crystal at rev-vdW-DF2's lattice (a = 4.891 Å), and is 6.7 Å thick, with its lowest 44% of atoms held and Si outermost. In rev-vdW-DF2 it had the lowest surface energy of 15 endings of 5 low-index faces that aren't polar, each in its smallest cell, at chemical potentials midway between those of the film's equilibria with its two neighbouring solids. In rev-vdW-DF2's tests of this slab with Cl, CO and an adatom, a finer k-mesh than the energies' moved an energy of adsorption by up to 0.008 eV (0.5%), a wider cell (where the site was the same) by 0.005 eV (0.3%), and more held layers by 0.05 eV (3.1%), where the percentages are of those energies' mean size.", "method": "Plane-wave PAW DFT. rev-vdW-DF2 made the structures and vibrations, from starts that learned potentials proposed, and r²SCAN+rVV10, optB88-vdW and RPBE are single points on those structures. optB88-vdW is close kin to rev-vdW-DF2, so their agreement shows little, and RPBE has no dispersion, so it binds large fragments too weakly. A star marks what is adsorbed. Each fragment is alone in its cell on a clean face, where a film that grows is crowded and rough. Energies are electronic, with no zero-point energy unless they say so. The slab is Mo48Si24, with its lowest 32 atoms held, in a cell of 1.35 nm² by 22.5 Å, with a dipole correction. Its k-mesh is 2×2 shifted for structures and 3×3 shifted for energies, which are extrapolated from a Gaussian smearing of 0.2 eV. Each energy had a search for lower electronic states. rev-vdW-DF2's also tested for a magnet, and the other methods have spin only where it found one. Free molecules and solids were relaxed in rev-vdW-DF2 too, in cells and meshes of their own, and each method has one cutoff for them and the slab. Atoms count as bonded within 1.22 times the sum of their covalent radii plus 0.1 Å, and hollows of different stacking aren't told apart. Wavenumbers are with the slab held still, so by the reduced mass the stretch of a bond to one of its atoms is too low, by up to about half where that atom is much the lighter.", "search": "The learned potential PET-MAD relaxed 112 starts, which were made by docking it at random sites. It then tried 64 changes to the lowest. Another learned potential relaxed 144 more starts. DFT relaxed 5 of the proposed structures.", "known_errors": ["Against 9 binding energies of H, O and small molecules on Ru, Rh and Ir, derived from measurements, the mean absolute error was 0.33 eV (29% of the mean size) in rev-vdW-DF2, 0.49 (43%) in r²SCAN+rVV10, 0.33 (29%) in optB88-vdW and 0.29 (25%) in RPBE. In rev-vdW-DF2, all of them were too strong. RPBE's error is mostly that of NH₃ and two alkanes, which it binds too weakly or not at all. In rev-vdW-DF2, 7 differences between them of over 0.2 eV (0.61 on average) were 25% off, and 100% had the right sign. So rev-vdW-DF2 missed our pass mark (0.2 eV and 25%, with differences under 50% off and 85% right in sign). Trends between faces are barely tested. No measured case had a halogen, a precursor or a large ligand, or was on Mo or a compound.", "A random 75 early fragments were searched again, about three times as hard and from another seed. In rev-vdW-DF2 that found a state over 0.1 eV lower (3% of a mean formation energy) in 6 of them, by at most 0.8 eV. The larger ones among them had had about 50 to 65 starts on PET-MAD, where later ones have 112."], "first_starts_that_became_something_else_on_PET-MAD": {"SiCl* + Cl*": 2}, "adsorption_energy_eV": {"reaction": "SiCl2(g) → SiCl2*", "rev-vdW-DF2": -2.38, "r²SCAN+rVV10": -2.67, "optB88-vdW": -2.33, "RPBE": -1.65, "range": "1.02 eV, 45% of their mean size (0.34 eV without RPBE)", "signs": "agree"}, "formation_energy_eV": {"reaction": "2 HCl(g) + SiH4(g) → SiCl2* + 3 H2(g)", "rev-vdW-DF2": -2.58, "r²SCAN+rVV10": -2.59, "optB88-vdW": -2.58, "RPBE": -1.73, "range": "0.86 eV, 36% of their mean size (0.01 eV without RPBE)", "signs": "agree"}, "desorption": {"about": "Whole, by detailed balance with an ideal gas, assuming that every collision sticks with no barrier, on 15 sites a nm². It may react sooner. The adsorbate's atoms vibrate harmonically on a rigid slab, with imaginary modes and those under 50 cm⁻¹ raised to that, which understates the entropy of what is loosely bound.", "°C": [200, 300, 400], "rev-vdW-DF2_zero_point_change_on_adsorbing_eV": 0.04, "free_energy_of_adsorption_at_10_Pa_eV": {"rev-vdW-DF2": [-1.05, -0.79, -0.53], "r²SCAN+rVV10": [-1.34, -1.08, -0.82], "optB88-vdW": [-1.0, -0.74, -0.48], "RPBE": [-0.32, -0.06, 0.2]}, "log10_rate_constant_per_s": {"rev-vdW-DF2": [-7.2, -3.0, -0.1], "r²SCAN+rVV10": [-10.4, -5.6, -2.3], "optB88-vdW": [-6.7, -2.6, 0.3], "RPBE": [0.5, 3.4, 5.3], "range": [10.9, 9.0, 7.6], "range_without_RPBE": [3.7, 3.0, 2.6]}}, "in_rev-vdW-DF2": {"bonded": "Cl to 1 Mo; Si to 2 Mo and 1 Si", "bonds_to_the_slab_Å": {"Cl1–Mo(s)": [2.68], "Si2–Si(s)": [2.36], "Si2–Mo(s)": [2.45, 3.17]}, "own_bonds_Å": {"Cl1–Si2": 2.21, "Si2–Cl3": 2.08}, "bader_charge_e": -0.29, "bader_charges_e": {"Cl1": -0.69, "Si2": 1.13, "Cl3": -0.73}, "work_function_eV": {"clean": 4.7, "with_it": 4.93}, "d_band_centre_of_the_bonded_atoms_when_clean_eV": -0.28, "largest_move_of_a_slab_atom_Å": 0.15, "wavenumbers_cm-1": "52 64 101 128 162 211 235 374 533", "poses_and_their_eV_above_it_on_the_structures_mesh": [["Cl to 1 Mo; Si to 2 Mo and 1 Si", 0.0], ["Cl to 1 Mo; Si to 1 Mo and 1 Si", 0.11], ["Si to 1 Mo and 1 Si", 0.2], ["Si to 2 Mo and 2 Si", 0.32], ["Si to 3 Mo and 1 Si", 0.4]], "structure_Å": "Cl1 0.00 0.00 2.18; Si2 2.08 -0.50 1.65; Cl3 2.85 -1.16 3.47; Mo(s) -0.18 0.05 -0.50; Mo(s) 2.98 0.32 -0.48; Si(s) 1.41 -2.04 -0.01"}, "run_times": ["a search for a fragment's poses with the learned potential PET-MAD (75 atoms): 285 s on 16 vCPUs (AMD EPYC).", "relaxations with a learned potential, and not DFT (75 atoms): 10 s on one shared H100.", "rev-vdW-DF2 relaxation of a slab, 6 runs (72 to 75 atoms): 31 to 122 s each on 16 vCPUs (AMD EPYC).", "rev-vdW-DF2 single point on a slab, with a search for lower electronic states, 3 runs (72 to 75 atoms): 19 to 363 s each on 16 vCPUs (AMD EPYC).", "r²SCAN+rVV10 single point on a slab, with a search for lower electronic states, 2 runs (72 to 75 atoms): 95 to 146 s each on 16 vCPUs (AMD EPYC).", "optB88-vdW single point on a slab, with a search for lower electronic states, 2 runs (72 to 75 atoms): 30 to 77 s each on 16 vCPUs (AMD EPYC).", "RPBE single point on a slab, with a search for lower electronic states, 2 runs (72 to 75 atoms): 39 to 50 s each on 16 vCPUs (AMD EPYC).", "rev-vdW-DF2 force constants of an adsorbate by finite differences in the DFT code (75 atoms): 256 s on 16 vCPUs (AMD EPYC)."]}